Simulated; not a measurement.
{"formula": "MgIn2TiO6", "space_group": "R3", "property": "lattice thermal conductivity", "of": {"temperature_K": 600}, "method": {"name": "the phonons' Boltzmann equation with three-phonon, four-phonon and isotope scattering, and wave-like tunnelling between branches, on forces from r²SCAN", "program": "The DFT code, phono3py 4.13 and FourPhonon 1.3, with our own scripts for the force constants", "known_error": "In our test of r²SCAN near 300 K on 7 crystals with such strongly damped phonons, it was typically a factor of 1.4 from the measured value, and mostly too low."}, "notes": ["The crystal is taken as perfectly ordered, and any mixing of its elements on one kind of site, as in a solid solution, would usually lower the conductivity, and greatly if their masses differ widely.", "The conductivity is a mean over directions, for the perfect lattice as it is at 0 K, whether or not that survives to this temperature.", "The force constants were fitted to the forces in 142 randomly displaced supercells, with Born charges found by perturbation theory with r²SCAN.", "The strongest bonds set the cubic forces' share, which says little of a loosely held atom.", "The carriers' medians are weighted by the heat that each mode carries, and that of the free path needn't be the product of the other two. These medians follow whichever modes still carry the heat, so more scattering can raise them.", "Branches are counted from the lowest at each wavevector.", "The phonons' mesh has 1,089 wavevectors, and a listed mode's share of the heat is that of all its equivalent wavevectors together. The modes nearest Γ also stand for the longer waves that the mesh misses, so their shares, and those of the lowest frequencies, depend on the mesh.", "Tunnelling between branches is in the conductivity, and is left out of the shares of the heat and of the medians.", "An element's sites are numbered in the order in which the structure lists them.", "Wavevectors q are in the reciprocal axes of the conventional cell.", "The remaining notes are on the crystal's structure and ground state.", "In a wide-gap oxide of Ti, V, Nb, Ta, Mo or W, the gap in r²SCAN is typically 0 to 15% below the measured edge of absorption, by our tests."], "caution": "Some of these results are doubtful; see the notes after them.", "values": {"conductivity_W_per_m_K": 4.0, "conductivity_by_axis_W_per_m_K": {"a": 4.0, "b": 4.0, "c": 3.8}, "isotopically_pure_conductivity_W_per_m_K": 4.0, "conductivity_in_100_nm_grains_W_per_m_K": 2.9, "conductivity_by_axis_within_one_100_nm_grain_W_per_m_K": {"a": 3.0, "b": 3.0, "c": 2.8}, "frequency_below_which_heat_is_carried_in_100_nm_grains_cm-1": {"50%": 75, "90%": 157}, "percent_of_heat_by_the_lowest_three_branches_in_100_nm_grains": 85, "lattice_thermal_diffusivity_mm2_per_s": 1.2, "isochoric_heat_capacity_MJ_per_m3_K": 3.38, "heat_carriers": {"median_free_path_nm": 33, "median_speed_km_per_s": 3.5, "median_lifetime_ps": 7.4, "percent_of_heat_capacity_that_carries_half_the_heat": 0.36}, "frequency_below_which_heat_is_carried_cm-1": {"50%": 66, "90%": 125}, "percent_of_heat_by_frequency_cm-1": {"0 to 25": 3, "25 to 50": 32, "50 to 75": 27, "75 to 100": 22, "100 to 125": 7, "125 to 150": 2, "150 to 175": 2, "175 to 200": 0, "200 to 225": 0, "225 to 250": 1, "over 250": 5}, "percent_of_heat_by_branch": {"1": 22, "2": 37, "3": 31, "4": 1, "5": 1, "6": 2, "7 to 30": 6}, "modes_that_carry_the_most_heat": [{"branch": 3, "at": "q = (1/11, 0, 0)", "equivalent_wavevectors": 6, "frequency_cm-1": 48, "speed_km_per_s": 7.1, "lifetime_ps": 20, "percent_of_heat": 9.8}, {"branch": 2, "at": "q = (1/11, 0, 0)", "equivalent_wavevectors": 6, "frequency_cm-1": 25, "speed_km_per_s": 3.8, "lifetime_ps": 34, "percent_of_heat": 4.7}, {"branch": 3, "at": "q = (0, 0, 1/3)", "equivalent_wavevectors": 2, "frequency_cm-1": 51, "speed_km_per_s": 6.1, "lifetime_ps": 25, "percent_of_heat": 4.2}, {"branch": 2, "at": "q = (1/11, 0, 1/3)", "equivalent_wavevectors": 6, "frequency_cm-1": 39, "speed_km_per_s": 3.6, "lifetime_ps": 28, "percent_of_heat": 3.7}, {"branch": 1, "at": "q = (0, 1/11, 1/3)", "equivalent_wavevectors": 6, "frequency_cm-1": 38, "speed_km_per_s": 3.6, "lifetime_ps": 25, "percent_of_heat": 3.2}, {"branch": 3, "at": "q = (1/11, 0, 1/3)", "equivalent_wavevectors": 6, "frequency_cm-1": 69, "speed_km_per_s": 6.3, "lifetime_ps": 7.6, "percent_of_heat": 3.0}, {"branch": 1, "at": "q = (1/11, 0, 0)", "equivalent_wavevectors": 6, "frequency_cm-1": 24, "speed_km_per_s": 3.6, "lifetime_ps": 22, "percent_of_heat": 2.7}, {"branch": 2, "at": "q = (1/11, 1/11, 0)", "equivalent_wavevectors": 6, "frequency_cm-1": 45, "speed_km_per_s": 3.7, "lifetime_ps": 22, "percent_of_heat": 2.5}], "heat_capacity_weighted_anharmonic_linewidth_percent_of_frequency": 4.8, "cubic_forces_at_classical_thermal_displacements_percent_of_harmonic": 22, "four_phonon_percent_of_heat_carrying_phonons_scattering": 9, "tunnelling_percent_of_conductivity": 16}, "structure": {"cell": {"a": 5.292, "c": 14.084}, "sites": [["Mg", "3a", 0, 0, 0], ["In", "3a", 0, 0, 0.2188], ["In", "3a", 0, 0, 0.7144], ["Ti", "3a", 0, 0, 0.502], ["O", "9b", 0.0045, 0.3776, 0.772], ["O", "9b", 0.0237, 0.7215, 0.6011]], "relaxed_in": "r²SCAN", "starting_structure": "a calculated one from the Alexandria database"}, "ground_state": {"method": "r²SCAN", "program": "dft", "energy_above_hull_meV_per_atom": 54, "magnetic_order": "none"}, "notes_on_the_results": {"notes": ["The conductivity would be 9% higher without four-phonon scattering, and unchanged in the relaxation-time approximation.", "Our own correction for the longest sound waves, which phono3py's mesh samples poorly, gives 14% of the conductivity.", "The grains' walls are taken to scatter every phonon. The conductivity in grains includes 0.62 W/(m K) of tunnelling, which was calculated again with the walls' scattering added to the modes' widths. The values by axis within one grain include tunnelling.", "Tunnelling isn't calculated again for the mean values without four-phonon scattering and with one isotope of each element, but is held at 0.62 W/(m K).", "By the fitted force constants, the lowest optical mode at Γ is 137 cm⁻¹, moving the atoms mostly along c, with 85% of its kinetic energy on In (59% on In1 and 26% on In2) and 12% on Ti; and the lowest mode of the waves that double the cell, at q = (0, 1/2, 1), is 97 cm⁻¹, with 76% of its kinetic energy on In (47% on In1 and 29% on In2) and 11% on O. A mode can be low because its atoms are heavy, so these shares needn't show which atom is held most loosely.", "At 600 K its phonons are strongly damped. Heat then also shifts their frequencies, which is left out, and can change the value by a third or more.", "A separate calculation of its harmonic spectrum, by frozen waves, found no imaginary mode at its own wavevectors."]}, "run_times": {"this_property": ["Drawing of randomly displaced supercells: 2 s on 4 vCPUs (AMD EPYC).", "r²SCAN single point, 144 runs: from 10 s (30 atoms, 12 k-points) to 35 s (50 atoms, 9 k-points) on 4 vCPUs (Intel Xeon), summing to 46 min.", "r²SCAN single point, 2 runs (50 atoms, 12 k-points): 9 to 11 s each on 16 vCPUs (Intel Xeon).", "r²SCAN DFPT permittivity and Born charges with their ground state (10 atoms, 98 k-points, further k-points of its own for the field's response): 5 s on 16 vCPUs (AMD EPYC).", "phono3py and FourPhonon, phonon Boltzmann transport with three-phonon scattering and randomly sampled four-phonon processes, after a fit of force constants to given forces (10 atoms, 1,089 three-phonon q-points): 4.7 min on 16 vCPUs (Intel Xeon).", "Together these used 4.4 vCPU-hours."]}}